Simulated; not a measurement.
{"title": "On amorphous SiO₂ with 4.1 F per nm², BCl₃ hands one Cl to one Si atom, and leaves with one of the surface's halogen atoms", "sort": "barrier of a ligand exchange", "process": "A model of a step in thermal atomic layer etching. Materials and reagents are varied systematically, so this pair needn't be a known or workable etch.", "equation": "F* + BCl₃ → Cl* + BFCl₂", "notation": "A star marks what is bound to the surface. Each gas is the one written molecule, though some would condense or form dimers, as those of Al and Ga do strongly.", "surface": "amorphous SiO₂ with 4.1 F per nm². The reacting atom is one of the top Si atoms, chosen for its bonds to F. It starts with 3 O and 1 F as neighbours, of which 1 F is terminal. Only paths that hand the ligand to that atom were searched.", "series": [{"series": "On fluorides and fluorinated surfaces, BCl₃ hands one Cl to a metal atom, and leaves with one of the surface's halogen atoms", "what_changes": "the surface", "here": "amorphous SiO₂ with 4.1 F per nm²"}, {"series": "On amorphous SiO₂ with 4.1 F per nm², a reagent hands one Cl to one Si atom, and leaves with one of the surface's halogen atoms", "what_changes": "the reagent", "here": "BCl₃"}, {"series": "On amorphous SiO₂ with 4.1 F per nm², MCl₃ hands one Cl to one Si atom, and leaves with one of the surface's halogen atoms", "what_changes": "the central atom M", "here": "B"}, {"series": "On amorphous SiO₂ with 4.1 F per nm², BL₃ hands one L to one Si atom, and leaves with one of the surface's halogen atoms", "what_changes": "the ligand L", "here": "Cl"}], "method": {"slab": "The slab was cut from a glass that the learned potential PET-MAD-S 1.6 quenched from the melt, and that r²SCAN+rVV10 relaxed to zero stress. Its lower part is held, and the cut bonds there are capped with H or OH. That potential chose which silanols to condense, and annealed the top, and r²SCAN+rVV10 then chose among several forms. F took the place of every silanol's OH, and one Si bears two. A search with that potential then led to a lower form of its top, which DFT confirmed and relaxed. For this record DFT relaxed all but the 43 held atoms of the slab's 95 (Si₂₉H₆O₅₄F₆), in a periodic cell of 12.05 by 12.04 Å at 91° (1.45 nm²) that is 27.5 Å high.", "dft": "Plane-wave PAW DFT, with a cutoff of 570 eV (around which the plane waves fade out), the Γ point alone, Gaussian smearing of 0.02 eV and a dipole correction. Each gas is one molecule in a box, at the same cutoff. Structures were converged on r²SCAN+rVV10's own forces, to 0.03 eV/Å unless a doubt says otherwise, by our optimiser, in which a learned potential only chooses the next point. Each energy is then a single point with a search for lower electronic states, magnetic ones included. The values in HSE06-D3(BJ), rev-vdW-DF2, RPBE and ωB97M-V are such single points on r²SCAN+rVV10's structures, and not those methods' own minima or saddles. RPBE has no dispersion term, so can put a state that dispersion binds, as it does a large adsorbed molecule, far too high.", "search": "Paths were searched with the potential PET-MAD (PET-MAD-S 1.6, learned from r²SCAN without spin), with D3(BJ) added. From 3 choices of reacting atoms it relaxed 288 poses with the bonds half made, tried to climb from 36 of them to saddles, and drove the bonds from 20 other starts, and found 22 paths, repeats included. 3 of the lowest paths were then tried in DFT. The record gives one that runs downhill from the gas if there is one, and otherwise the lowest, preferring those without side reactions. Each saddle has a negative curvature in DFT, and was followed down on both sides. A lower path, or another reaction altogether, may exist. Any barrier between the gas and the path's start wasn't searched for in DFT. Where a path's products lie above its saddle, it was ranked mostly by their energy in the potential. The potential also searched for deeper bound states, from about 30 starts in which the ligand had already passed. By the potential, none was deep enough for its rise to the products to exceed the path's largest.", "clusters": "A value “on a cluster” is the slab's in ωB97M-V, plus the named method's less ωB97M-V's on H3BCl3FO3Si, which is cut from each structure around the reacting atoms, with H on its 3 cut bonds. A gas is its own cluster. Those runs are the DFT code's, all-electron and scalar-relativistic, with the functionals in x2c-TZVPPall with added diffuse functions, and with no counterpoise correction. CCSD(T) is on restricted Hartree–Fock orbitals, with a frozen core and frozen natural orbitals, in x2c-TZVPPall, and MP2 adds the step to x2c-QZVPPall with diffuse functions, without extrapolating. Whatever the cluster leaves out, such as most of a molecule's binding by dispersion, stays the hybrid's. As a test of the cut, the change from r²SCAN+rVV10 to ωB97M-V in the barrier differs by 0.02 eV between cluster and slab, or 1% of that value.", "zero_point_terms": "They are harmonic, from the vibrations of 9 atoms at and around the reacting bonds, with all the others held.", "warnings": "The optimiser's points go through the program's interface for dynamics, which can warn of a trajectory's energy whenever the search jumps to an unrelated structure. A real change of electronic state at a given structure shows against its single point, and is then listed as a doubt."}, "known_errors": ["This sort missed our check against the temperatures at which chlorosilanes begin to exchange Cl for F on fluoride powders, which tests only an order. Over 14 cases, the path's highest point over the free reagent in r²SCAN+rVV10 put 16 of 22 like pairs (73%) in the measured order, where the mark was 75% and chance gives 50%. No other reagent or sort of surface was tested. Si(CH₃)₄, which doesn't react, lay above SiCl₄ on 5 of the 5 fluorides that have both values, where the mark was 5 of 6. No single step's measured barrier was found.", "A search with twice the effort and another seed led DFT to a highest saddle or a product over 0.1 eV lower in 8 of 28 repeated cases (by up to 1.19 eV), and to another sort of outcome in 3. On bare oxides alone, it found a lower one in 4 of 7. A finer k-mesh changed 14 cases' energies by 0.003 eV on average (0.4% of their mean size), and by at most 0.01.", "Molecules and crystals passed our check of the changes between like cases, against measured or tabulated enthalpies, which include the vibrations that these energies lack. r²SCAN+rVV10's mean errors, with their shares of the enthalpies' mean size, were 0.17 eV (5%) for 19 sublimations of halides, 0.10 eV (9%) for 13 gaseous dimers and adducts, 0.31 eV (33%) for 9 gas reactions that each exchange two to four F for Cl (half of it from InF₃ alone) and 0.33 eV (35%) for 4 reactions that form gaseous acetylacetonates. In the first two groups its values mostly lie above the enthalpies. On r²SCAN+rVV10's structures the four shares were 4, 8, 50 and 52% in HSE06-D3(BJ); 11, 10, 39 and 46% in rev-vdW-DF2; 43, 42, 41 and 53% in RPBE; 4, 5, 35 and 24% in ωB97M-V.", "Energies are electronic ones, extrapolated to no smearing, with no zero-point, thermal or entropy terms and no spin–orbit coupling. They hold for this slab and coverage, and the slab's size wasn't varied for this case."], "reacting_bonds": {"site_and_mechanism": "B goes to a terminal F of the same Si atom", "bonds_to_form": ["Cl99–Si75", "B96–F90"], "bonds_to_break": ["B96–Cl99"], "bonds_free_to_break_or_stay": ["F90–Si75"]}, "outcome": "One saddle was found on the path.", "values": [{"quantity": "barrier", "definition": "The energy of the saddle less that of the path's start.", "eV": {"r²SCAN+rVV10": 1.59, "CCSD(T) on a cluster": 1.77, "HSE06-D3(BJ)": 1.64, "rev-vdW-DF2": 1.54, "RPBE": 1.37, "ωB97M-V": 1.61}, "agreement": "The slab's 4 methods with dispersion span 0.10 eV, or 6% of r²SCAN+rVV10's value.", "zero_point_term_to_add_eV": {"r²SCAN+rVV10": -0.01}}, {"quantity": "saddle's energy from the gas", "definition": "The energy of the saddle less that of the reactants apart. It's negative where the saddle lies below the gas's level.", "eV": {"r²SCAN+rVV10": 1.12, "CCSD(T) on a cluster": 1.3, "HSE06-D3(BJ)": 1.13, "rev-vdW-DF2": 1.16, "RPBE": 1.71, "ωB97M-V": 1.11}, "agreement": "The slab's 4 methods with dispersion agree on the sign, and span 0.05 eV, or 4% of r²SCAN+rVV10's value. RPBE, without dispersion, has the same sign as r²SCAN+rVV10.", "zero_point_term_to_add_eV": {"r²SCAN+rVV10": 0.0}}, {"quantity": "reverse barrier", "definition": "The energy of the saddle less that of the path's end.", "eV": {"r²SCAN+rVV10": 1.36, "CCSD(T) on a cluster": 1.47, "HSE06-D3(BJ)": 1.4, "rev-vdW-DF2": 1.34, "RPBE": 1.6, "ωB97M-V": 1.39}, "agreement": "The slab's 4 methods with dispersion span 0.06 eV, or 4% of r²SCAN+rVV10's value.", "zero_point_term_to_add_eV": {"r²SCAN+rVV10": -0.01}}, {"quantity": "largest rise", "definition": "Each method's own largest rise from one state to a later one, between the reactants and the products, among the states that it calculated. In r²SCAN+rVV10 it's from the path's start to the saddle.", "eV": {"r²SCAN+rVV10": 1.59, "CCSD(T) on a cluster": 1.77, "HSE06-D3(BJ)": 1.64, "rev-vdW-DF2": 1.54, "RPBE": 1.71, "ωB97M-V": 1.61}, "agreement": "The slab's 4 methods with dispersion span 0.10 eV, or 6% of r²SCAN+rVV10's value.", "zero_point_term_to_add_eV": {"r²SCAN+rVV10": -0.01}}, {"quantity": "adsorption energy", "definition": "The energy of the path's start less that of the reactants apart. It's negative where the gas binds, before it reacts. Only places near the reacting sites were searched.", "eV": {"r²SCAN+rVV10": -0.47, "CCSD(T) on a cluster": -0.47, "HSE06-D3(BJ)": -0.52, "rev-vdW-DF2": -0.38, "RPBE": 0.35, "ωB97M-V": -0.49}, "agreement": "The slab's 4 methods with dispersion agree on the sign, and span 0.14 eV, or 30% of r²SCAN+rVV10's value. RPBE, without dispersion, has the opposite sign to r²SCAN+rVV10.", "zero_point_term_to_add_eV": {"r²SCAN+rVV10": 0.02}}, {"quantity": "reaction energy", "definition": "The energy of the products apart less that of the reactants apart. It's negative where the step releases energy. The surface after was relaxed from this path's end, and may not be in its lowest form.", "eV": {"r²SCAN+rVV10": -0.03, "CCSD(T) on a cluster": 0.01, "HSE06-D3(BJ)": -0.07, "rev-vdW-DF2": -0.03, "RPBE": -0.02, "ωB97M-V": -0.07}, "agreement": "The slab's 4 methods with dispersion agree on the sign, and span 0.04 eV.", "zero_point_term_to_add_eV": {"r²SCAN+rVV10": 0.0}}, {"quantity": "reaction energy before anything leaves", "definition": "The energy of the path's end less that of the reactants apart.", "eV": {"r²SCAN+rVV10": -0.24, "CCSD(T) on a cluster": -0.18, "HSE06-D3(BJ)": -0.27, "rev-vdW-DF2": -0.18, "RPBE": 0.11, "ωB97M-V": -0.27}, "agreement": "The slab's 4 methods with dispersion agree on the sign, and span 0.09 eV, or 38% of r²SCAN+rVV10's value. RPBE, without dispersion, has the opposite sign to r²SCAN+rVV10.", "zero_point_term_to_add_eV": {"r²SCAN+rVV10": 0.01}}, {"quantity": "desorption energy of what leaves", "definition": "The energy of the products apart less that of the path's end. It includes the surface's relaxation afterwards, and no barrier to it was searched for.", "eV": {"r²SCAN+rVV10": 0.21, "CCSD(T) on a cluster": 0.18, "HSE06-D3(BJ)": 0.2, "rev-vdW-DF2": 0.15, "RPBE": -0.13, "ωB97M-V": 0.2}, "agreement": "The slab's 4 methods with dispersion agree on the sign, and span 0.06 eV, or 29% of r²SCAN+rVV10's value. RPBE, without dispersion, has the opposite sign to r²SCAN+rVV10.", "zero_point_term_to_add_eV": {"r²SCAN+rVV10": -0.01}}], "rate_constants": {"about": "log₁₀ of rates in s⁻¹ over one saddle at one site, by harmonic transition-state theory. Each takes its method's energies, and r²SCAN+rVV10's quantum vibrations of the atoms that the zero-point terms cover, with those under 50 cm⁻¹ raised to that. The spread is that of the methods with dispersion. It isn't the whole error, since tunnelling, other paths, anharmonic motion and the other atoms' entropy are left out. None is given where a barrier is too low for the theory, or from a molecule that the method binds by under 3kT. They haven't been checked against measurements, and aren't rates of growth or etching.", "tables": [{"of": "From the gas over the saddle. It's for a free site and an ideal gas at 1 Torr, and holds while adsorbed molecules mostly desorb again. None is given where they would mostly fill the site.", "rates": [{"celsius": 150, "log10_per_second": {"r²SCAN+rVV10": -13.2, "CCSD(T) on a cluster": -15.3, "HSE06-D3(BJ)": -13.3, "rev-vdW-DF2": -13.6, "RPBE": -20.2, "ωB97M-V": -13.1}, "spread_in_decades": 2.2}, {"celsius": 250, "log10_per_second": {"r²SCAN+rVV10": -10.5, "CCSD(T) on a cluster": -12.2, "HSE06-D3(BJ)": -10.6, "rev-vdW-DF2": -10.8, "RPBE": -16.2, "ωB97M-V": -10.4}, "spread_in_decades": 1.8}, {"celsius": 350, "log10_per_second": {"r²SCAN+rVV10": -8.7, "CCSD(T) on a cluster": -10.1, "HSE06-D3(BJ)": -8.7, "rev-vdW-DF2": -8.9, "RPBE": -13.4, "ωB97M-V": -8.6}, "spread_in_decades": 1.5}]}, {"of": "From the path's start over the saddle. The molecule can desorb instead, so this doesn't rank gases by how readily they react.", "rates": [{"celsius": 150, "log10_per_second": {"r²SCAN+rVV10": -7.4, "CCSD(T) on a cluster": -9.5, "HSE06-D3(BJ)": -8.0, "rev-vdW-DF2": -6.7, "RPBE": null, "ωB97M-V": -7.6}, "spread_in_decades": 2.8}, {"celsius": 250, "log10_per_second": {"r²SCAN+rVV10": -3.8, "CCSD(T) on a cluster": -5.5, "HSE06-D3(BJ)": -4.3, "rev-vdW-DF2": -3.3, "RPBE": null, "ωB97M-V": -4.0}, "spread_in_decades": 2.2}, {"celsius": 350, "log10_per_second": {"r²SCAN+rVV10": -1.4, "CCSD(T) on a cluster": -2.8, "HSE06-D3(BJ)": -1.8, "rev-vdW-DF2": -0.9, "RPBE": null, "ωB97M-V": -1.5}, "spread_in_decades": 1.9}]}, {"of": "Backwards from the path's end over the saddle. The molecule can desorb instead, so this doesn't rank gases by how readily they react.", "rates": [{"celsius": 150, "log10_per_second": {"r²SCAN+rVV10": -5.0, "CCSD(T) on a cluster": -6.4, "HSE06-D3(BJ)": -5.5, "rev-vdW-DF2": -4.7, "RPBE": null, "ωB97M-V": -5.3}, "spread_in_decades": 1.7}, {"celsius": 250, "log10_per_second": {"r²SCAN+rVV10": -2.0, "CCSD(T) on a cluster": -3.1, "HSE06-D3(BJ)": -2.4, "rev-vdW-DF2": null, "RPBE": null, "ωB97M-V": -2.2}}, {"celsius": 350, "log10_per_second": {"r²SCAN+rVV10": 0.1, "CCSD(T) on a cluster": -0.8, "HSE06-D3(BJ)": -0.2, "rev-vdW-DF2": null, "RPBE": null, "ωB97M-V": -0.1}}]}]}, "states": {"about": "All of these are r²SCAN+rVV10's, unless a key names another method. An atom's number is its place in the cell, and a bonded neighbour is any atom within about 1.3 times the sum of the covalent radii, which at a saddle can be a mere contact. Energies count from the surface before the step, with any arriving gas far away. An imaginary wavenumber is from DFT's curvature along a direction that the optimiser's model gave, so its size is a lower limit. Stiff vibrations are the harmonic ones above 1300 cm⁻¹, of the atoms around the reacting bonds alone. A slab's gap and edges are those of the whole thin slab at its k-points, surface states and underside included, so they aren't the material's own. Where a molecule has no bound empty level, its LUMO is a state of its box. The dipole is the whole cell's, and is positive where its positive end is on top.", "in_order": [{"state": "the surface before the step", "is": "a minimum", "lengths_Å": {"F90–Si75": 1.56}, "bonded_neighbours_Å": {"Si75": "F90 1.56, O89 1.61, O80 1.61, O73 1.61", "F90": "Si75 1.56"}, "bader_charges_e": {"Si75": 3.37, "F90": -0.85}, "gap_eV": {"r²SCAN+rVV10": 6.57, "HSE06-D3(BJ)": 7.71}, "band_edges_from_the_vacuum_eV": {"r²SCAN+rVV10": {"highest_filled": -9.01, "lowest_empty": -2.44}, "HSE06-D3(BJ)": {"highest_filled": -9.99, "lowest_empty": -2.28}}, "dipole_e_Å": -1.03}, {"state": "the arriving gas", "is": "a molecule of BCl₃", "lengths_Å": {"B96–Cl99": 1.74}, "bonded_neighbours_Å": {"B96": "Cl97 1.74, Cl98 1.74, Cl99 1.74", "Cl99": "B96 1.74"}, "bader_charges_e": {"B96": 2.12, "Cl99": -0.71}, "homo_lumo_gap_eV": {"r²SCAN+rVV10": 5.6, "HSE06-D3(BJ)": 6.52}}, {"state": "the path's start", "is": "a minimum", "energy_eV": -0.47, "lengths_Å": {"Cl99–Si75": 3.9, "B96–F90": 3.05, "B96–Cl99": 1.76, "F90–Si75": 1.57}, "bonded_neighbours_Å": {"Si75": "F90 1.57, O89 1.61, O73 1.61, O80 1.61", "F90": "Si75 1.57", "B96": "Cl97 1.73, Cl98 1.74, Cl99 1.76", "Cl99": "B96 1.76"}, "bader_charges_e": {"Si75": 3.38, "F90": -0.86, "B96": 2.12, "Cl99": -0.71, "sum over the atoms from the gas": 0.02}, "gap_eV": {"r²SCAN+rVV10": 5.57, "HSE06-D3(BJ)": 6.53}, "dipole_e_Å": -0.97}, {"state": "the saddle", "is": "a saddle", "energy_eV": 1.12, "lengths_Å": {"Cl99–Si75": 2.34, "B96–F90": 1.52, "B96–Cl99": 1.97, "F90–Si75": 1.85}, "angles_deg": {"B96–Cl99–Si75": 82, "F90–Si75–Cl99": 72, "Cl99–B96–F90": 91, "Si75–F90–B96": 115}, "imaginary_wavenumber_per_cm": 86, "bonded_neighbours_Å": {"Si75": "O73 1.61, O80 1.62, O89 1.63, F90 1.85, Cl99 2.34", "F90": "B96 1.52, Si75 1.85", "B96": "F90 1.52, Cl97 1.77, Cl98 1.77, Cl99 1.97", "Cl99": "B96 1.97, Si75 2.34"}, "bader_charges_e": {"Si75": 3.32, "F90": -0.87, "B96": 2.17, "Cl99": -0.68}, "gap_eV": {"r²SCAN+rVV10": 5.62, "HSE06-D3(BJ)": 6.48}, "dipole_e_Å": -1.1}, {"state": "the path's end", "is": "a minimum", "energy_eV": -0.24, "lengths_Å": {"Cl99–Si75": 2.02, "B96–F90": 1.31, "B96–Cl99": 3.41, "F90–Si75": 3.32}, "stiff_vibrations_per_cm": [1310], "bonded_neighbours_Å": {"Si75": "O80 1.61, O89 1.61, O73 1.62, Cl99 2.02", "F90": "B96 1.31", "B96": "F90 1.31, Cl98 1.74, Cl97 1.74", "Cl99": "Si75 2.02"}, "bader_charges_e": {"Si75": 3.3, "F90": -0.84, "B96": 2.27, "Cl99": -0.77}, "gap_eV": {"r²SCAN+rVV10": 6.11, "HSE06-D3(BJ)": 7.0}, "dipole_e_Å": -0.91}, {"state": "the surface after the step", "is": "a minimum", "lengths_Å": {"Cl99–Si75": 2.01}, "bonded_neighbours_Å": {"Si75": "O89 1.61, O80 1.62, O73 1.62, Cl99 2.01", "Cl99": "Si75 2.01"}, "bader_charges_e": {"Si75": 3.3, "Cl99": -0.77}, "gap_eV": {"r²SCAN+rVV10": 6.57, "HSE06-D3(BJ)": 7.49}, "band_edges_from_the_vacuum_eV": {"r²SCAN+rVV10": {"highest_filled": -8.93, "lowest_empty": -2.36}, "HSE06-D3(BJ)": {"highest_filled": -9.68, "lowest_empty": -2.19}}, "dipole_e_Å": -0.96}, {"state": "the leaving gas", "is": "a molecule of BCl₂F", "lengths_Å": {"B96–F90": 1.31}, "stiff_vibrations_per_cm": [1322], "bonded_neighbours_Å": {"F90": "B96 1.31", "B96": "F90 1.31, Cl97 1.74, Cl98 1.74"}, "bader_charges_e": {"F90": -0.84, "B96": 2.27}, "homo_lumo_gap_eV": {"r²SCAN+rVV10": 6.59, "HSE06-D3(BJ)": 7.53}}]}, "structures": {"about": "Positions in Å of the reacting groups and the atoms that hold them, with the vacuum along +z. The minima and saddles are r²SCAN+rVV10's. The slab is periodic in its plane, so two bonded atoms may be printed a cell apart.", "the path's start": "O73 2.75 8.62 15.11; Si75 1.72 7.44 15.52; O80 0.31 8.07 15.98; O89 1.48 6.40 14.32; F90 2.33 6.64 16.73; B96 4.49 4.70 15.82; Cl97 5.35 5.41 17.15; Cl98 3.40 3.37 16.05; Cl99 4.72 5.32 14.20", "the saddle": "O73 2.85 8.57 15.19; Si75 1.83 7.39 15.58; O80 0.36 7.98 15.93; O89 1.47 6.45 14.30; F90 2.09 7.47 17.41; B96 3.16 6.52 17.94; Cl97 4.59 7.44 18.41; Cl98 2.44 5.39 19.10; Cl99 3.34 5.70 16.16", "the path's end": "O73 2.72 8.65 15.09; Si75 1.75 7.44 15.53; O80 0.30 8.02 15.95; O89 1.56 6.39 14.32; F90 1.78 9.73 17.93; B96 2.77 9.46 18.76; Cl97 4.40 9.77 18.24; Cl98 2.41 8.81 20.33; Cl99 2.55 6.47 17.11"}, "notes_on_the_results": {"doubts": ["This is one patch of 1.5 nm² of one glass, whose sites differ from each other and from other patches'. It has strained small rings, and hollows about 5 Å deep. Its highest filled level lies at its back."]}, "run_times": ["search for a molecule's low forms with the learned potential OrbMol-v2, 2 runs (4 atoms): 10 to 11 s each on 8 vCPUs (AMD EPYC).", "search for the step's paths with the learned potential PET-MAD and D3(BJ) (99 atoms): 3,188 s on 16 vCPUs (AMD EPYC).", "r²SCAN+rVV10 relaxation, with the learned potential PET-MAD choosing the steps, 8 runs (95 to 99 atoms): 51 to 252 s each on 16 vCPUs (AMD EPYC, Intel Xeon).", "r²SCAN+rVV10 single point, with a search for lower electronic states, 11 runs (95 to 99 atoms): 39 to 291 s each on 16 vCPUs (AMD EPYC, Intel Xeon).", "r²SCAN+rVV10 relaxation of a molecule in the DFT code, with the learned potential PET-MAD choosing the steps, 3 runs (4 atoms): 17 to 39 s each on 8 vCPUs (AMD EPYC, Intel Xeon).", "r²SCAN+rVV10 single point of a molecule in the DFT code, with a search for lower electronic states, 5 runs (4 atoms): 17 to 62 s each on 8 vCPUs (AMD EPYC, Intel Xeon).", "r²SCAN+rVV10 search for saddles and their ends in the DFT code, with the learned potential PET-MAD choosing the steps (99 atoms): 451 s on 16 vCPUs (AMD EPYC).", "rev-vdW-DF2 single point of a molecule in the DFT code, with a search for lower electronic states, 4 runs (4 atoms): 12 to 43 s each on 8 vCPUs (AMD EPYC, Intel Xeon).", "RPBE single point of a molecule in the DFT code, with a search for lower electronic states, 4 runs (4 atoms): 7 to 18 s each on 8 vCPUs (AMD EPYC, Intel Xeon).", "HSE06-D3(BJ) single point of a molecule in the DFT code, with a search for lower electronic states, 4 runs (4 atoms): 13 to 53 s each on 8 vCPUs (AMD EPYC, Intel Xeon).", "ωB97M-V single point of a molecule in the DFT code, with a search for lower electronic states, 4 runs (4 atoms): 33 to 130 s each on 8 vCPUs (AMD EPYC, Intel Xeon).", "rev-vdW-DF2 single point, with a search for lower electronic states, 3 runs (95 atoms): 32 to 65 s each on 16 vCPUs (AMD EPYC).", "RPBE single point, with a search for lower electronic states, 3 runs (95 atoms): 28 to 64 s each on 16 vCPUs (AMD EPYC, Intel Xeon).", "HSE06-D3(BJ) single point, with a search for lower electronic states, 2 runs (95 atoms): 13 s each on one H200.", "ωB97M-V single point, with a search for lower electronic states, 2 runs (95 atoms): 22 to 24 s each on one H200.", "rev-vdW-DF2 single points on 4 structures in the DFT code, with a search for lower electronic states (99 atoms): 336 s on 16 vCPUs (Intel Xeon).", "RPBE single points on 4 structures in the DFT code, with a search for lower electronic states (99 atoms): 138 s on 16 vCPUs (Intel Xeon).", "HSE06-D3(BJ) single points on 4 structures in the DFT code, with a search for lower electronic states (99 atoms): 55 s on one H100.", "ωB97M-V single points on 4 structures in the DFT code, with a search for lower electronic states (99 atoms): 102 s on one H100.", "r²SCAN+rVV10 force constants by finite differences in the DFT code, 5 runs (95 to 99 atoms): 213 to 703 s each on 16 vCPUs (AMD EPYC, Intel Xeon).", "r²SCAN+rVV10 force constants by finite differences in the DFT code, 2 runs (4 atoms): 57 to 211 s each on 8 vCPUs (AMD EPYC, Intel Xeon).", "search for bound states with the learned potential PET-MAD and D3(BJ) (99 atoms): 317 s on 16 vCPUs (AMD EPYC).", "search for low forms with the learned potential PET-MAD and D3(BJ) (95 atoms): 920 s on 16 vCPUs (Intel Xeon).", "HSE06-D3(BJ) single point, with a search for lower electronic states (95 atoms): 477 s on 16 vCPUs (Intel Xeon).", "ωB97M-V single point, with a search for lower electronic states (95 atoms): 462 s on 16 vCPUs (AMD EPYC).", "r²SCAN+rVV10 relaxation of a molecule in the DFT code, with the learned potential OrbMol-v2 choosing the steps, 2 runs (4 atoms): 14 to 22 s each on 16 vCPUs (AMD EPYC).", "single points of a molecule or a capped cluster in HSE06-D3(BJ), ωB97M-V, r²SCAN+rVV10, in a triple-zeta basis, in the DFT code, 7 runs (4 to 12 atoms): 4 to 26 s each on 8 vCPUs (AMD EPYC, Intel Xeon).", "CCSD(T) of a molecule or a capped cluster in a triple-zeta basis, with MP2 in a quadruple-zeta one, in the DFT code, 4 runs (4 to 8 atoms): 8 to 62 s each on 8 vCPUs (AMD EPYC, Intel Xeon).", "CCSD(T) of a molecule or a capped cluster in a triple-zeta basis, with MP2 in a quadruple-zeta one, in the DFT code, 3 runs (12 atoms): 37 to 166 s each on 16 vCPUs (AMD EPYC, Intel Xeon)."]}